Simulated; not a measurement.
{"formula": "Cs2TlPuBr6", "space_group": "Pmmn", "property": "relaxed structure and formation energy", "method": {"name": "r²SCAN+U (U = 1 eV on Pu)", "program": "dft", "known_error": "On 18 oxides and halides of Np and Pu in our tests, each left out of the fit of its elements' energies, it missed measured formation enthalpies by 0.04 eV per atom on average, but, partly against estimated enthalpies, it put some halides 0.05 to 0.27 too low."}, "notes": ["A learned potential took the relaxation's first steps, and DFT finished it. No distortion of lower symmetry was looked for, except any that an order of spins or orbitals brings, so the crystal may be unstable against one.", "The values with spin–orbit coupling rest on a further run, with no atom moved and the spins started along c. All the others leave it out.", "The hull is built from a list of measured and predicted phases of these elements, in the same method. Most of those were relaxed by a learned potential and then loosely by DFT, which in a few left the potential's cell as it was.", "The energies of the metals with a U, and of O₂, F₂ and Cl₂, each have a shift that is fitted to measured formation enthalpies.", "The density takes Pu's mass number as 244.", "A label such as Br1 counts that element's sites, in the structure's order.", "The formation energy is relative to bcc Cs, hcp Tl, Pu's fitted energy and solid Br₂.", "Our list of phases has no other structure of this formula, so none was compared.", "The moments on plutonium are the spins alone, without the orbital moment, which opposes the spin and is usually as large or larger. The real moments on plutonium, and their order, may be quite different, or they may vanish. With five 5f electrons plutonium's real moment is about 1 μB at most, and with six it is zero, so a larger spin here doesn't mean a larger real moment.", "Plutonium has no stable isotope, so this crystal is radioactive.", "The formation energy isn't corrected for spin–orbit coupling.", "In our tests on NpO₂ and PuO₂, the gap in r²SCAN+U was 0.9 to 1.4 eV too narrow (against the measured gaps in McCleskey et al., J. Appl. Phys. 113, 013515, 2013).", "With spin–orbit coupling a gap in r²SCAN+U is usually too narrow, so it needn't be nearer the real one than the gap without.", "r²SCAN+U can choose the wrong magnetic order, or give one to a crystal that really has none."], "caution": "Some of these results are doubtful; see the notes after them.", "structure": {"origin_choice": 2, "cell": {"a": 8.203, "b": 11.999, "c": 9.072}, "sites": [["Cs", "4e", 0.25, 0.0293, 0.1971], ["Tl", "2a", 0.25, 0.25, 0.7083], ["Pu", "2b", 0.25, 0.75, 0.7868], ["Br", "4e", 0.25, 0.5113, 0.7927], ["Br", "4f", 0.0094, 0.25, 0.4237], ["Br", "4f", 0.5079, 0.25, 0.9815]], "relaxed_in": "r²SCAN+U (U = 1 eV on Pu)", "before_relaxation": {"source": "a calculated one from the Alexandria database", "space_group": "Pmmn", "origin_choice": 2, "cell": {"a": 8.313, "b": 12.102, "c": 9.015}, "sites": [["Cs", "4e", 0.25, 0.0306, 0.2005], ["Tl", "2a", 0.25, 0.25, 0.711], ["Pu", "2b", 0.25, 0.75, 0.7839], ["Br", "4e", 0.25, 0.513, 0.789], ["Br", "4f", 0.0065, 0.25, 0.4273], ["Br", "4f", 0.5093, 0.25, 0.9858]]}}, "values": {"formation_energy_eV_per_atom": -1.831, "energy_above_hull_meV_per_atom": 29, "band_gap_eV": 1.97, "gap_is_direct": true, "least_direct_gap_eV": 1.97, "density_g_per_cm3": 4.44, "volume_Å3_per_atom": 44.64, "magnetic_order": "ferromagnetic", "kind_of_order_is_decided_in_this_method": false, "net_moment_μB_per_formula_unit": 5.0, "band_gap_with_spin_orbit_eV": 1.79, "dimensions_of_bonding": 3, "is_polar": false, "nearest_neighbours_Å": {"Pu–Br": 2.86, "Tl–Br": 3.23, "Cs–Br": 3.7}, "neighbours": {"Cs": "9 Br at 3.70 to 4.22 Å", "Tl": "6 Br (2 at 3.23, 2 at 3.25 and 2 at 3.26 Å) [TlBr₆ octahedron, angles 75 to 102°]", "Pu": "6 Br (4 at 2.86 and 2 at 2.89 Å) [PuBr₆ octahedron, angles 87 to 96°]", "Br1": "1 Pu at 2.86 Å, 1 Tl at 3.23 Å and 3 Cs (1 at 3.70 and 2 at 4.11 Å)", "Br2": "1 Pu at 2.86 Å, 1 Tl at 3.25 Å and 2 Cs at 3.89 Å", "Br3": "1 Pu at 2.89 Å, 1 Tl at 3.26 Å and 4 Cs (2 at 3.91 and 2 at 4.22 Å)"}, "lowest_mixture_of_other_formulas": [{"formula": "Cs3PuBr6", "space_group": "P2_1/c", "share_of_atoms": 0.667, "formation_energy_eV_per_atom": -2.081, "structure_is_by_analogy": true}, {"formula": "Tl2PuBr5", "space_group": "Pnma", "share_of_atoms": 0.267, "formation_energy_eV_per_atom": -1.531, "structure_is_from": "Alexandria"}, {"formula": "TlBr", "space_group": "Cmcm", "share_of_atoms": 0.067, "formation_energy_eV_per_atom": -0.975, "structure_is_from": "the Materials Project"}], "energy_above_that_mixture_meV_per_atom": 29}, "notes_on_the_results": {"notes": ["Another state ties with parallel spins, which are shown by convention.", "Through its 6 Br, Tl shares corners with 6 Pu. Through its 6 Br, Pu shares corners with 6 Tl. That count leaves out Cs.", "The magnetic order is undecided, since the lowest states are too close to rank with confidence. The spins lie 8.2 Å or more apart and hardly couple, so they would be paramagnetic at all but the lowest temperatures.", "An order of the f orbitals shifts atoms by up to 0.06 Å, which is averaged out in the structure that is given.", "Occupations of the f shells' natural orbitals, out of 1 for each spin, with U = 1 eV on Pu: Pu, majority 1.00, 0.99 × 4, 0.08 × 2 and minority 0.04 × 2, 0.03, 0.02, 0.01 × 2, 0.00. These 5f orbitals are found without spin–orbit coupling, which would mix them, so the real states are combinations of them.", "The electrons with a U may settle in several states, and this is the lowest that a search found in this cell. The orbitals with a U have less symmetry than the starting structure, and the atoms were free to follow.", "The band gap is direct, at Γ. Both edges of the gap belong to the majority spin. The valence bands are as high at the zone-boundary point k = (0.5, 0.5, 0.5), to within 0.01 eV. Here k is in the reciprocal axes of the conventional cell."]}, "run_times": {"relaxation_and_ground_state": ["The learned potential PET-OMat, first guess at the structure, which DFT may not use (20 atoms): 11 s on 4 vCPUs (Intel Xeon).", "r²SCAN+U single point, 9 runs (20 atoms, spin-polarised): from 73 s (8 k-points, light settings) to 12 min (18 k-points) on 4 vCPUs (Intel Xeon), summing to 33 min.", "r²SCAN+U single point, 5 runs (spin-polarised, light settings): from 40 s (20 atoms, 18 k-points) to 1.8 min (40 atoms, 8 k-points) on 16 vCPUs (Intel Xeon), summing to 6.0 min.", "r²SCAN+U search for the lowest filling of the orbitals, 3 runs (20 atoms, 4 k-points, spin-polarised, light settings): 1.9 to 10 min each on 4 vCPUs (Intel Xeon), summing to 15 min.", "r²SCAN+U relaxation, 6 runs (spin-polarised): from 3.6 min (20 atoms, 18 k-points, 2 steps) to 18 min (40 atoms, 24 k-points, 2 steps) on 16 vCPUs (Intel Xeon), summing to 58 min.", "r²SCAN+U single point with band energies, 3 runs (20 atoms, spin-polarised): from 58 s (8 k-points, bands at 15 k-points) to 2.6 min (48 k-points, bands at 49 k-points) on 16 vCPUs (Intel Xeon), summing to 6.0 min.", "r²SCAN+U+SOC single point with band energies (20 atoms, 8 k-points, bands at 15 k-points): 6.8 min on 16 vCPUs (Intel Xeon).", "r²SCAN+U+SOC single point with band energies (20 atoms, 8 k-points, with a search for the band edges over many further k-points): 41 min on 32 vCPUs (Intel Xeon).", "Together these used 46 vCPU-hours."]}}